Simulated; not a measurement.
{"formula": "Sr2Mg3GaSn4", "space_group": "P-4m2", "property": "plasma frequency and Fermi velocity", "method": {"name": "r²SCAN", "program": "The DFT code and BoltzTraP2 26.3.1", "known_error": "In our tests on 28 metals, its plasma frequencies missed the measured ones by 13% in the median and were mostly too high, most of all in the magnets Fe and FeSn, at 1.7 and 2.6 times the measured."}, "notes": ["BoltzTraP2 interpolated the bands from 1260 irreducible k-points. The sums over the Fermi surface are at 300 K, without spin–orbit coupling. The plasma frequency is Drude's, unscreened. All electrons are taken to have one mean free path λ, which isn't calculated. Correlations that make electrons heavier are left out."], "values": {"plasma_frequency_eV": 4.34, "rms_fermi_velocity_1e5_m_per_s": 10.0, "resistivity_times_mean_free_path_1e-16_ohm_m2": 29.4, "lowest_plasma_frequency_eV": 0.59, "highest_plasma_frequency_eV": 5.3, "resistivity_times_mean_free_path_along_best_axis_1e-16_ohm_m2": 19.8, "resistivity_times_mean_free_path_along_worst_axis_1e-16_ohm_m2": 875}, "structure": {"cell": {"a": 4.847, "c": 11.763}, "sites": [["Sr", "2g", 0, 0.5, 0.2517], ["Mg", "1a", 0, 0, 0], ["Mg", "2g", 0, 0.5, 0.6336], ["Ga", "1b", 0.5, 0.5, 0], ["Sn", "1c", 0.5, 0.5, 0.5], ["Sn", "1d", 0, 0, 0.5], ["Sn", "2g", 0, 0.5, 0.8686]], "relaxed_in": "r²SCAN", "starting_structure": "a calculated one from the Alexandria database"}, "ground_state": {"method": "r²SCAN", "program": "dft", "energy_above_hull_meV_per_atom": 71, "magnetic_order": "none"}, "notes_on_the_results": {"notes": ["The plasma frequency is 5.30 eV in the ab plane and 0.59 along c, with a root mean square of 4.34. On their own k-mesh, these sums have 0.20 states per eV and atom at the Fermi level.", "The resistivity times λ is 19.8 × 10⁻¹⁶ Ω m² in the ab plane and 875 along c, with a harmonic mean of 29.4."]}, "run_times": {"this_property": ["r²SCAN single point with band energies (10 atoms, 192 k-points, bands at 40 k-points): 24 s on 4 vCPUs (AMD EPYC).", "r²SCAN single point with band energies, 8 runs (10 atoms, 192 k-points): from 13 s (bands at 90 k-points) to 56 s (bands at 1,260 k-points) on 16 vCPUs (AMD EPYC), summing to 3.4 min.", "BoltzTraP2, band interpolation and Boltzmann transport, 5 runs (10 atoms, 5 bands): from 4 s (40 irreducible k-points) to 14 s (1,260 irreducible k-points) on 4 vCPUs (AMD EPYC), summing to 36 s.", "Together these used 58 vCPU-minutes."]}}